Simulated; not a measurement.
{"material": "monolayer ZrS₃ on Ru(10-11)", "family": "contacts to monolayer semiconductors", "design": {"channel": "ZrS3", "contact": "Ru", "face": "(10-11)"}, "system": "monolayer ZrS₃ on Ru(10-11)", "channel": "ZrS₃", "contact": "Ru", "contact_structure": "hcp", "contact_face": "(10-11)", "method": "One unstrained sheet on a slab of the contact, relaxed in r²SCAN+rVV10 by our DFT code, with 0.1 eV of Gaussian smearing, from a structure that the learned potential PET-MAD had chosen and relaxed. The free sheet's HSE06 band edges, with spin–orbit shifts from r²SCAN in VASP, are placed by the electrostatic potential at the sheet's innermost atoms. The values are the cells' weighted mean.", "check_against_measurements": {"summary": "Against published spectra of 18 monolayers on clean conductors (such as those of Bruix et al.), hole barriers were 0.20 eV off (root mean square, and 0.64 at worst), and the change from one channel to another 0.13 eV off, while three monolayer transistors' electron barriers (Xing et al. and Liu et al.) were 0.16 to 0.63 eV under the calculated ones. The change from one contact to another is much less sure: in those spectra it was 0.23 eV off, no better than predicting no change (0.20), and in devices, mostly of thicker flakes that were calculated as one sheet, it was 0.34 eV off against 0.42, a gain that rests on one laboratory's series, with only 5 of 14 large calculated changes measured at half their size or more. One more measured contact gave no result, as its relaxation didn't settle. A later comparison, with one spectrum each of MoSSe, WSSe, PtTe₂, phosphorene, arsenene and PbI₂ (such as that of Sakano et al.), was worse: their hole barriers were 0.38 eV off (0.73 for phosphorene), and a change of channel 0.41 eV, against 0.73 for predicting none. Beyond those, only the dichalcogenides of Mo and W, PtSe₂, InSe and GaSe were compared. The other properties, the metallic compounds and most of the other contacts weren't.", "properties": {"electron barrier": {"bar": "missed, with an error of 0.23 eV in a change of contact in spectra, against 0.20 for predicting no change, though it met the bar in devices and, over all the spectra, for a change of channel", "least_change_taken_as_resolved": "0.45 eV"}, "hole barrier": {"bar": "missed, with an error of 0.23 eV in a change of contact in spectra, against 0.20 for predicting no change, though it met the bar in devices and, over all the spectra, for a change of channel", "least_change_taken_as_resolved": "0.45 eV"}}, "failed": {"a barrier's change between two contacts, against spectra": "an error in a change of 0.23 eV, against a bar of 0.40 and 0.20 for predicting no change, though it beat that against devices"}}, "limits": "This is an ideal, clean and static contact to an undoped sheet, unlike a metal that is evaporated straight onto one. The free sheet's edges are moved rigidly, which leaves out the contact's screening of the gap and the mixing of their states. Barriers read from transistors can be far lower. Only pure Fe, Co and Ni have spin, and no charge density wave is looked for. The sheet can shift one thin slab's work function by up to about 0.3 eV.", "notes": ["a spacing that is marked as unreliable counted the atoms within 0.9 Å of the sheet's lowest, and the one beside it is of its whole lowest plane"], "caution": "Some of these results are doubtful; see the notes after them.", "definitions": "The electron barrier is the sheet's conduction edge less the Fermi level, and the hole barrier the Fermi level less its valence edge. The spacing is between the two facing planes of atoms. The work of separation parts the two without letting either relax.", "free_sheet": {"structure": "ZrSe₃ type", "lattice_A": [3.635, 5.155], "ionisation_energy_eV": 6.634, "electron_affinity_eV": 4.61}, "values": {"electron_barrier_eV": 0.128, "hole_barrier_eV": 1.896, "work_function_of_slab_underside_eV": 5.022, "vacuum_level_change_on_adding_sheet_eV": -0.228, "rigid_work_of_separation_J_per_m2": 4.198, "spacing_between_outer_planes_A": 1.719}, "cells": [{"contact_thickness": "10 planes", "contact_strains": [0.0237, -0.0007], "area_A2": 93.68, "weight": 0.5, "values": {"electron_barrier_eV": 0.126, "hole_barrier_eV": 1.898, "work_function_of_slab_underside_eV": 5.017, "vacuum_level_change_on_adding_sheet_eV": -0.225, "rigid_work_of_separation_J_per_m2": 4.205, "spacing_between_outer_planes_A": 1.715}, "largest_force_eV_per_A": 0.027, "structure_from_learned_potential": {"cell_A": [[0.0, 5.155, 0.0], [-18.173, 0.0, 0.0], [0.0, 0.0, 30.276]], "symbols": ["Zr", "Zr", "S", "S", "S", "S", "S", "S", "Zr", "Zr", "S", "S", "S", "S", "S", "S", "Zr", "Zr", "S", "S", "S", "S", "S", "S", "Zr", "Zr", "S", "S", "S", "S", "S", "S", "Zr", "Zr", "S", "S", "S", "S", "S", "S", "Ru", "Ru", "Ru", "Ru", "Ru", "Ru", "Ru", "Ru", "Ru", "Ru", "Ru", "Ru", "Ru", "Ru", "Ru", "Ru", "Ru", "Ru", "Ru", "Ru", "Ru", "Ru", "Ru", "Ru", "Ru", "Ru", "Ru", "Ru", "Ru", "Ru", "Ru", "Ru", "Ru", "Ru", "Ru", "Ru", "Ru", "Ru", "Ru", "Ru", "Ru", "Ru", "Ru", "Ru", "Ru", "Ru", "Ru", "Ru", "Ru", "Ru", "Ru", "Ru", "Ru", "Ru", "Ru", "Ru", "Ru", "Ru", "Ru", "Ru", "Ru", "Ru", "Ru", "Ru", "Ru", "Ru", "Ru", "Ru", "Ru", "Ru"], "positions_A": [[-19.156, 3.51, 21.746], [-17.428, 6.239, 19.035], [-19.059, 4.81, 17.383], [-17.321, 4.594, 23.264], [-18.988, 7.471, 17.354], [-17.282, 7.676, 23.276], [-19.236, 6.091, 20.789], [-17.334, 8.74, 19.872], [-15.489, 3.593, 21.683], [-13.755, 6.318, 18.686], [-15.743, 5.16, 17.566], [-13.599, 4.633, 23.145], [-14.791, 7.734, 16.576], [-13.596, 7.715, 23.146], [-15.467, 6.215, 20.716], [-13.762, 8.798, 19.688], [-11.88, 3.586, 21.478], [-10.235, 5.99, 18.663], [-12.435, 4.864, 16.903], [-10.011, 4.587, 22.98], [-11.74, 7.528, 17.299], [-10.03, 7.667, 22.967], [-11.916, 6.16, 20.549], [-10.072, 8.68, 19.502], [-8.239, 3.533, 21.386], [-6.345, 5.968, 18.692], [-6.925, 4.658, 16.509], [-6.47, 4.554, 22.99], [-8.434, 6.9, 17.173], [-6.488, 7.633, 23.0], [-8.268, 6.084, 20.413], [-6.37, 8.623, 19.526], [-4.603, 3.504, 21.521], [-2.685, 6.174, 18.727], [-3.98, 4.473, 17.326], [-2.884, 4.54, 23.2], [-4.72, 7.091, 16.896], [-2.886, 7.624, 23.205], [-4.586, 6.088, 20.543], [-2.699, 8.679, 19.789], [-2.566, 4.507, 15.475], [0.007, 0.029, 15.273], [-5.154, 3.739, 15.412], [-7.874, 2.991, 15.332], [-10.408, 2.252, 15.361], [-12.996, 1.5, 15.499], [-15.657, 0.781, 15.362], [-3.29, 1.896, 15.01], [-0.711, 2.61, 15.032], [-5.877, 1.12, 15.03], [-8.532, 0.453, 15.101], [-11.085, 4.84, 15.006], [-13.696, 4.07, 15.062], [-16.314, 3.376, 14.997], [-1.599, 0.741, 13.373], [-17.176, 1.477, 13.373], [-4.195, 0.004, 13.373], [-6.791, 4.423, 13.373], [-9.387, 3.686, 13.373], [-11.984, 2.95, 13.373], [-14.58, 2.214, 13.373], [-2.298, 3.319, 13.033], [-17.875, 4.055, 13.033], [-4.894, 2.582, 13.033], [-7.49, 1.846, 13.033], [-10.086, 1.11, 13.033], [-12.683, 0.373, 13.033], [-15.279, 4.792, 13.033], [-0.602, 2.218, 11.322], [-16.178, 2.954, 11.322], [-3.198, 1.481, 11.322], [-5.794, 0.745, 11.322], [-8.39, 0.009, 11.322], [-10.986, 4.427, 11.322], [-13.582, 3.691, 11.322], [-1.301, 4.796, 10.991], [-16.878, 0.378, 10.991], [-3.897, 4.06, 10.991], [-6.493, 3.323, 10.991], [-9.089, 2.587, 10.991], [-11.685, 1.85, 10.991], [-14.282, 1.114, 10.991], [-17.777, 3.695, 9.244], [-15.181, 4.431, 9.244], [-2.2, 2.958, 9.244], [-4.796, 2.222, 9.244], [-7.393, 1.486, 9.244], [-9.989, 0.749, 9.244], [-12.585, 0.013, 9.244], [-0.303, 1.118, 8.944], [-15.88, 1.855, 8.944], [-2.899, 0.382, 8.944], [-5.496, 4.8, 8.944], [-8.092, 4.064, 8.944], [-10.688, 3.327, 8.944], [-13.284, 2.591, 8.944], [-16.78, 0.017, 7.277], [-14.184, 0.754, 7.277], [-1.203, 4.436, 7.277], [-3.799, 3.699, 7.277], [-6.395, 2.963, 7.277], [-8.991, 2.226, 7.277], [-11.588, 1.49, 7.277], [-17.479, 2.595, 7.0], [-14.883, 3.332, 7.0], [-1.902, 1.859, 7.0], [-4.498, 1.122, 7.0], [-7.094, 0.386, 7.0], [-9.691, 4.804, 7.0], [-12.287, 4.068, 7.0]]}, "structure_after_dft": {"cell_A": [[0.0, 5.155, 0.0], [-18.173, 0.0, 0.0], [0.0, 0.0, 30.276]], "symbols": ["Zr", "Zr", "S", "S", "S", "S", "S", "S", "Zr", "Zr", "S", "S", "S", "S", "S", "S", "Zr", "Zr", "S", "S", "S", "S", "S", "S", "Zr", "Zr", "S", "S", "S", "S", "S", "S", "Zr", "Zr", "S", "S", "S", "S", "S", "S", "Ru", "Ru", "Ru", "Ru", "Ru", "Ru", "Ru", "Ru", "Ru", "Ru", "Ru", "Ru", "Ru", "Ru", "Ru", "Ru", "Ru", "Ru", "Ru", "Ru", "Ru", "Ru", "Ru", "Ru", "Ru", "Ru", "Ru", "Ru", "Ru", "Ru", "Ru", "Ru", "Ru", "Ru", "Ru", "Ru", "Ru", "Ru", "Ru", "Ru", "Ru", "Ru", "Ru", "Ru", "Ru", "Ru", "Ru", "Ru", "Ru", "Ru", "Ru", "Ru", "Ru", "Ru", "Ru", "Ru", "Ru", "Ru", "Ru", "Ru", "Ru", "Ru", "Ru", "Ru", "Ru", "Ru", "Ru", "Ru", "Ru", "Ru"], "positions_A": [[-19.095, 3.476, 21.694], [-17.372, 6.213, 18.991], [-18.999, 4.795, 17.42], [-17.264, 4.574, 23.225], [-18.934, 7.485, 17.342], [-17.216, 7.655, 23.238], [-19.166, 6.056, 20.767], [-17.27, 8.715, 19.831], [-15.43, 3.574, 21.64], [-13.699, 6.277, 18.686], [-15.673, 5.109, 17.603], [-13.521, 4.608, 23.091], [-14.808, 7.71, 16.565], [-13.537, 7.689, 23.101], [-15.414, 6.191, 20.712], [-13.708, 8.768, 19.664], [-11.815, 3.547, 21.415], [-10.212, 5.946, 18.533], [-12.415, 4.854, 16.902], [-9.929, 4.541, 22.905], [-11.719, 7.539, 17.276], [-9.968, 7.623, 22.899], [-11.84, 6.12, 20.519], [-10.036, 8.628, 19.435], [-8.18, 3.473, 21.29], [-6.232, 5.921, 18.603], [-6.894, 4.604, 16.46], [-6.421, 4.518, 22.902], [-8.313, 6.864, 17.226], [-6.433, 7.599, 22.942], [-8.213, 6.02, 20.336], [-6.306, 8.562, 19.487], [-4.538, 3.464, 21.458], [-2.628, 6.184, 18.656], [-4.032, 4.538, 17.407], [-2.831, 4.497, 23.162], [-4.648, 7.134, 16.89], [-2.812, 7.58, 23.144], [-4.507, 6.053, 20.522], [-2.628, 8.658, 19.755], [-2.566, 4.543, 15.509], [0.015, 0.033, 15.282], [-5.131, 3.709, 15.386], [-7.912, 2.957, 15.347], [-10.403, 2.266, 15.345], [-13.0, 1.484, 15.503], [-15.679, 0.753, 15.389], [-3.26, 1.888, 15.023], [-0.714, 2.602, 15.025], [-5.885, 1.111, 15.083], [-8.549, 0.419, 15.146], [-11.076, 4.82, 15.013], [-13.691, 4.056, 15.063], [-16.32, 3.356, 15.017], [-1.599, 0.741, 13.381], [-17.176, 1.477, 13.381], [-4.195, 0.004, 13.381], [-6.791, 4.423, 13.381], [-9.387, 3.686, 13.381], [-11.984, 2.95, 13.381], [-14.58, 2.214, 13.381], [-2.298, 3.319, 13.039], [-17.875, 4.055, 13.039], [-4.894, 2.582, 13.039], [-7.49, 1.846, 13.039], [-10.086, 1.11, 13.039], [-12.683, 0.373, 13.039], [-15.279, 4.792, 13.039], [-0.602, 2.218, 11.345], [-16.178, 2.954, 11.345], [-3.198, 1.481, 11.345], [-5.794, 0.745, 11.345], [-8.39, 0.009, 11.345], [-10.986, 4.427, 11.345], [-13.582, 3.691, 11.345], [-1.301, 4.796, 11.008], [-16.878, 0.378, 11.008], [-3.897, 4.06, 11.008], [-6.493, 3.323, 11.008], [-9.089, 2.587, 11.008], [-11.685, 1.85, 11.008], [-14.282, 1.114, 11.008], [-17.777, 3.695, 9.28], [-15.181, 4.431, 9.28], [-2.2, 2.958, 9.28], [-4.796, 2.222, 9.28], [-7.393, 1.486, 9.28], [-9.989, 0.749, 9.28], [-12.585, 0.013, 9.28], [-0.303, 1.118, 8.96], [-15.88, 1.855, 8.96], [-2.899, 0.382, 8.96], [-5.496, 4.8, 8.96], [-8.092, 4.064, 8.96], [-10.688, 3.327, 8.96], [-13.284, 2.591, 8.96], [-16.78, 0.017, 7.32], [-14.184, 0.754, 7.32], [-1.203, 4.436, 7.32], [-3.799, 3.699, 7.32], [-6.395, 2.963, 7.32], [-8.991, 2.226, 7.32], [-11.588, 1.49, 7.32], [-17.479, 2.595, 7.044], [-14.883, 3.332, 7.044], [-1.902, 1.859, 7.044], [-4.498, 1.122, 7.044], [-7.094, 0.386, 7.044], [-9.691, 4.804, 7.044], [-12.287, 4.068, 7.044]]}}, {"contact_thickness": "12 planes", "contact_strains": [0.0237, -0.0007], "area_A2": 93.68, "weight": 0.5, "values": {"electron_barrier_eV": 0.13, "hole_barrier_eV": 1.894, "work_function_of_slab_underside_eV": 5.026, "vacuum_level_change_on_adding_sheet_eV": -0.231, "rigid_work_of_separation_J_per_m2": 4.191, "spacing_between_outer_planes_A": 1.724}, "largest_force_eV_per_A": 0.024, "structure_from_learned_potential": {"cell_A": [[0.0, 5.155, 0.0], [-18.173, 0.0, 0.0], [0.0, 0.0, 32.316]], "symbols": ["Zr", "Zr", "S", "S", "S", "S", "S", "S", "Zr", "Zr", "S", "S", "S", "S", "S", "S", "Zr", "Zr", "S", "S", "S", "S", "S", "S", "Zr", "Zr", "S", "S", "S", "S", "S", "S", "Zr", "Zr", "S", "S", "S", "S", "S", "S", "Ru", "Ru", "Ru", "Ru", "Ru", "Ru", "Ru", "Ru", "Ru", "Ru", "Ru", "Ru", "Ru", "Ru", "Ru", "Ru", "Ru", "Ru", "Ru", "Ru", "Ru", "Ru", "Ru", "Ru", "Ru", "Ru", "Ru", "Ru", "Ru", "Ru", "Ru", "Ru", "Ru", "Ru", "Ru", "Ru", "Ru", "Ru", "Ru", "Ru", "Ru", "Ru", "Ru", "Ru", "Ru", "Ru", "Ru", "Ru", "Ru", "Ru", "Ru", "Ru", "Ru", "Ru", "Ru", "Ru", "Ru", "Ru", "Ru", "Ru", "Ru", "Ru", "Ru", "Ru", "Ru", "Ru", "Ru", "Ru", "Ru", "Ru", "Ru", "Ru", "Ru", "Ru", "Ru", "Ru", "Ru", "Ru", "Ru", "Ru", "Ru", "Ru", "Ru", "Ru"], "positions_A": [[-23.278, 1.386, 23.722], [-21.544, 4.109, 20.724], [-23.533, 2.95, 19.606], [-21.39, 2.428, 25.182], [-22.579, 5.524, 18.616], [-21.388, 5.51, 25.188], [-23.255, 4.009, 22.755], [-21.551, 6.589, 21.726], [-19.671, 1.377, 23.518], [-18.025, 3.78, 20.705], [-20.222, 2.654, 18.943], [-17.801, 2.381, 25.016], [-19.53, 5.318, 19.34], [-17.821, 5.461, 25.01], [-19.708, 3.951, 22.59], [-17.861, 6.47, 21.543], [-16.029, 1.324, 23.427], [-14.135, 3.762, 20.732], [-14.714, 2.448, 18.551], [-14.26, 2.346, 25.031], [-16.227, 4.689, 19.211], [-14.278, 5.425, 25.044], [-16.059, 3.876, 22.454], [-14.159, 6.417, 21.569], [-12.392, 1.296, 23.564], [-10.473, 3.966, 20.771], [-11.762, 2.265, 19.364], [-10.675, 2.332, 25.243], [-12.508, 4.883, 18.938], [-10.673, 5.416, 25.246], [-12.376, 3.882, 22.584], [-10.488, 6.473, 21.832], [-8.772, 1.304, 23.789], [-7.043, 4.031, 21.076], [-8.671, 2.605, 19.426], [-6.935, 2.388, 25.305], [-8.605, 5.264, 19.396], [-6.897, 5.469, 25.316], [-8.85, 3.886, 22.832], [-6.951, 6.534, 21.913], [-2.612, 4.445, 17.538], [-0.023, 0.044, 17.399], [-5.273, 3.726, 17.401], [-7.781, 2.976, 17.313], [-10.354, 2.299, 17.508], [-12.943, 1.53, 17.453], [-15.662, 0.781, 17.371], [-3.311, 1.86, 17.1], [-0.7, 2.63, 17.044], [-5.929, 1.166, 17.035], [-8.499, 0.401, 17.072], [-11.08, 4.841, 17.048], [-13.666, 4.066, 17.07], [-16.319, 3.396, 17.139], [-1.599, 0.741, 15.414], [-17.176, 1.477, 15.414], [-4.195, 0.004, 15.414], [-6.791, 4.423, 15.414], [-9.387, 3.686, 15.414], [-11.984, 2.95, 15.414], [-14.58, 2.214, 15.414], [-2.298, 3.319, 15.076], [-17.875, 4.055, 15.076], [-4.894, 2.582, 15.076], [-7.49, 1.846, 15.076], [-10.086, 1.11, 15.076], [-12.683, 0.373, 15.076], [-15.279, 4.792, 15.076], [-0.602, 2.218, 13.354], [-16.178, 2.954, 13.354], [-3.198, 1.481, 13.354], [-5.794, 0.745, 13.354], [-8.39, 0.009, 13.354], [-10.986, 4.427, 13.354], [-13.582, 3.691, 13.354], [-1.301, 4.796, 13.018], [-16.878, 0.378, 13.018], [-3.897, 4.06, 13.018], [-6.493, 3.323, 13.018], [-9.089, 2.587, 13.018], [-11.685, 1.85, 13.018], [-14.282, 1.114, 13.018], [-17.777, 3.695, 11.33], [-15.181, 4.431, 11.33], [-2.2, 2.958, 11.33], [-4.796, 2.222, 11.33], [-7.393, 1.486, 11.33], [-9.989, 0.749, 11.33], [-12.585, 0.013, 11.33], [-0.303, 1.118, 10.994], [-15.88, 1.855, 10.994], [-2.899, 0.382, 10.994], [-5.496, 4.8, 10.994], [-8.092, 4.064, 10.994], [-10.688, 3.327, 10.994], [-13.284, 2.591, 10.994], [-16.78, 0.017, 9.243], [-14.184, 0.754, 9.243], [-1.203, 4.436, 9.243], [-3.799, 3.699, 9.243], [-6.395, 2.963, 9.243], [-8.991, 2.226, 9.243], [-11.588, 1.49, 9.243], [-17.479, 2.595, 8.944], [-14.883, 3.332, 8.944], [-1.902, 1.859, 8.944], [-4.498, 1.122, 8.944], [-7.094, 0.386, 8.944], [-9.691, 4.804, 8.944], [-12.287, 4.068, 8.944], [-15.783, 1.494, 7.278], [-13.186, 2.231, 7.278], [-0.206, 0.758, 7.278], [-2.802, 0.022, 7.278], [-5.398, 4.44, 7.278], [-7.994, 3.704, 7.278], [-10.59, 2.967, 7.278], [-16.482, 4.072, 7.0], [-13.886, 4.809, 7.0], [-0.905, 3.336, 7.0], [-3.501, 2.6, 7.0], [-6.097, 1.863, 7.0], [-8.693, 1.127, 7.0], [-11.289, 0.39, 7.0]]}, "structure_after_dft": {"cell_A": [[0.0, 5.155, 0.0], [-18.173, 0.0, 0.0], [0.0, 0.0, 32.316]], "symbols": ["Zr", "Zr", "S", "S", "S", "S", "S", "S", "Zr", "Zr", "S", "S", "S", "S", "S", "S", "Zr", "Zr", "S", "S", "S", "S", "S", "S", "Zr", "Zr", "S", "S", "S", "S", "S", "S", "Zr", "Zr", "S", "S", "S", "S", "S", "S", "Ru", "Ru", "Ru", "Ru", "Ru", "Ru", "Ru", "Ru", "Ru", "Ru", "Ru", "Ru", "Ru", "Ru", "Ru", "Ru", "Ru", "Ru", "Ru", "Ru", "Ru", "Ru", "Ru", "Ru", "Ru", "Ru", "Ru", "Ru", "Ru", "Ru", "Ru", "Ru", "Ru", "Ru", "Ru", "Ru", "Ru", "Ru", "Ru", "Ru", "Ru", "Ru", "Ru", "Ru", "Ru", "Ru", "Ru", "Ru", "Ru", "Ru", "Ru", "Ru", "Ru", "Ru", "Ru", "Ru", "Ru", "Ru", "Ru", "Ru", "Ru", "Ru", "Ru", "Ru", "Ru", "Ru", "Ru", "Ru", "Ru", "Ru", "Ru", "Ru", "Ru", "Ru", "Ru", "Ru", "Ru", "Ru", "Ru", "Ru", "Ru", "Ru", "Ru", "Ru"], "positions_A": [[-23.203, 1.373, 23.688], [-21.475, 4.076, 20.726], [-23.449, 2.91, 19.645], [-21.29, 2.406, 25.133], [-22.598, 5.507, 18.602], [-21.307, 5.488, 25.144], [-23.182, 3.99, 22.76], [-21.486, 6.566, 21.705], [-19.59, 1.345, 23.452], [-17.99, 3.745, 20.565], [-20.206, 2.648, 18.931], [-17.702, 2.338, 24.941], [-19.506, 5.334, 19.312], [-17.742, 5.42, 24.933], [-19.614, 3.918, 22.555], [-17.814, 6.427, 21.468], [-15.956, 1.272, 23.322], [-14.012, 3.716, 20.638], [-14.679, 2.397, 18.501], [-14.199, 2.317, 24.935], [-16.094, 4.66, 19.258], [-14.211, 5.398, 24.976], [-15.992, 3.819, 22.369], [-14.081, 6.36, 21.52], [-12.314, 1.263, 23.494], [-10.397, 3.982, 20.7], [-11.791, 2.339, 19.429], [-10.612, 2.298, 25.202], [-12.43, 4.93, 18.923], [-10.592, 5.382, 25.184], [-12.284, 3.851, 22.557], [-10.402, 6.459, 21.795], [-8.697, 1.278, 23.74], [-6.967, 4.02, 21.042], [-8.568, 2.614, 19.48], [-6.866, 2.374, 25.272], [-8.538, 5.295, 19.39], [-6.819, 5.454, 25.284], [-8.768, 3.86, 22.814], [-6.868, 6.519, 21.883], [-2.614, 4.429, 17.536], [-0.018, 0.058, 17.38], [-5.29, 3.699, 17.426], [-7.781, 2.983, 17.312], [-10.355, 2.326, 17.504], [-12.922, 1.498, 17.423], [-15.697, 0.752, 17.38], [-3.308, 1.848, 17.096], [-0.69, 2.61, 17.049], [-5.94, 1.148, 17.05], [-8.5, 0.396, 17.061], [-11.05, 4.834, 17.049], [-13.672, 4.059, 17.118], [-16.339, 3.372, 17.173], [-1.599, 0.741, 15.412], [-17.176, 1.477, 15.412], [-4.195, 0.004, 15.412], [-6.791, 4.423, 15.412], [-9.387, 3.686, 15.412], [-11.984, 2.95, 15.412], [-14.58, 2.214, 15.412], [-2.298, 3.319, 15.079], [-17.875, 4.055, 15.079], [-4.894, 2.582, 15.079], [-7.49, 1.846, 15.079], [-10.086, 1.11, 15.079], [-12.683, 0.373, 15.079], [-15.279, 4.792, 15.079], [-0.602, 2.218, 13.37], [-16.178, 2.954, 13.37], [-3.198, 1.481, 13.37], [-5.794, 0.745, 13.37], [-8.39, 0.009, 13.37], [-10.986, 4.427, 13.37], [-13.582, 3.691, 13.37], [-1.301, 4.796, 13.028], [-16.878, 0.378, 13.028], [-3.897, 4.06, 13.028], [-6.493, 3.323, 13.028], [-9.089, 2.587, 13.028], [-11.685, 1.85, 13.028], [-14.282, 1.114, 13.028], [-17.777, 3.695, 11.351], [-15.181, 4.431, 11.351], [-2.2, 2.958, 11.351], [-4.796, 2.222, 11.351], [-7.393, 1.486, 11.351], [-9.989, 0.749, 11.351], [-12.585, 0.013, 11.351], [-0.303, 1.118, 11.016], [-15.88, 1.855, 11.016], [-2.899, 0.382, 11.016], [-5.496, 4.8, 11.016], [-8.092, 4.064, 11.016], [-10.688, 3.327, 11.016], [-13.284, 2.591, 11.016], [-16.78, 0.017, 9.279], [-14.184, 0.754, 9.279], [-1.203, 4.436, 9.279], [-3.799, 3.699, 9.279], [-6.395, 2.963, 9.279], [-8.991, 2.226, 9.279], [-11.588, 1.49, 9.279], [-17.479, 2.595, 8.96], [-14.883, 3.332, 8.96], [-1.902, 1.859, 8.96], [-4.498, 1.122, 8.96], [-7.094, 0.386, 8.96], [-9.691, 4.804, 8.96], [-12.287, 4.068, 8.96], [-15.783, 1.494, 7.319], [-13.186, 2.231, 7.319], [-0.206, 0.758, 7.319], [-2.802, 0.022, 7.319], [-5.398, 4.44, 7.319], [-7.994, 3.704, 7.319], [-10.59, 2.967, 7.319], [-16.482, 4.072, 7.045], [-13.886, 4.809, 7.045], [-0.905, 3.336, 7.045], [-3.501, 2.6, 7.045], [-6.097, 1.863, 7.045], [-8.693, 1.127, 7.045], [-11.289, 0.39, 7.045]]}}], "notes_on_the_results": {"notes": ["in the first cell, the atoms of the sheet's lowest plane differ in height by 1.1 Å, so the barriers are means over unlike places", "in the second cell, the atoms of the sheet's lowest plane differ in height by 1.1 Å, so the barriers are means over unlike places", "in the slab's own method the sheet's conduction edge lies at −0.08 eV from the Fermi level, so with 0.1 eV of smearing electrons enter that band and hold the Fermi level there; the electron barrier uses HSE06's edge with its spin–orbit shift, which lies at +0.21 eV from that one", "a bond in the sheet has changed by over 10%, so the barriers only say where the free sheet's edges would lie"]}, "run_times": ["starting structure from the learned potential PET-MAD, 2 runs (110 to 124 atoms): 89 to 115 s each on 16 vCPUs (AMD EPYC, Intel Xeon).", "r²SCAN+rVV10 relaxation in our DFT code, 2 runs (110 to 124 atoms): 1,051 to 1,506 s each on 60 vCPUs (AMD EPYC, Intel Xeon).", "r²SCAN+rVV10 single point in our DFT code, 2 runs (110 to 124 atoms): 255 to 271 s each on 60 vCPUs (Intel Xeon).", "r²SCAN+rVV10 single points on the whole and its two parts in our DFT code, 2 runs (110 to 124 atoms): 214 to 270 s each on 60 vCPUs (AMD EPYC)."]}